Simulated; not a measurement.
{"formula": "MnPd2Cu5", "space_group": "Pbam", "property": "plasma frequency and Fermi velocity", "method": {"name": "r²SCAN", "program": "The DFT code and BoltzTraP2 26.3.1", "known_error": "In our tests on 28 metals, its plasma frequencies missed the measured ones by 13% in the median and were mostly too high, most of all in the magnets Fe and FeSn, at 1.7 and 2.6 times the measured."}, "notes": ["BoltzTraP2 interpolated the bands from 746 irreducible k-points. The sums over the Fermi surface are at 300 K, without spin–orbit coupling. The plasma frequency is Drude's, unscreened. All electrons are taken to have one mean free path λ, which isn't calculated. Correlations that make electrons heavier are left out.", "These are the figures of the magnetic order that is given, and can change much with that order.", "The remaining notes are on the crystal's structure and ground state.", "r²SCAN can give a metal moments that are too large, or that the real one lacks, and can choose the wrong order."], "structure": {"cell": {"a": 5.261, "b": 10.508, "c": 3.703}, "sites": [["Mn", "2a", 0, 0, 0], ["Pd", "4h", 0.2482, 0.375, 0.5], ["Cu", "2c", 0, 0.5, 0], ["Cu", "4g", 0.0016, 0.7485, 0], ["Cu", "4h", 0.2455, 0.6281, 0.5]], "relaxed_in": "r²SCAN", "starting_structure": "a calculated one from the Alexandria database"}, "values": {"plasma_frequency_eV": 4.89, "rms_fermi_velocity_1e5_m_per_s": 6.74, "resistivity_times_mean_free_path_1e-16_ohm_m2": 15.0, "lowest_plasma_frequency_eV": 4.64, "highest_plasma_frequency_eV": 5.15, "resistivity_times_mean_free_path_along_best_axis_1e-16_ohm_m2": 13.6, "resistivity_times_mean_free_path_along_worst_axis_1e-16_ohm_m2": 17.5}, "ground_state": {"method": "r²SCAN", "program": "dft", "energy_above_hull_meV_per_atom": 21, "magnetic_order": "antiferromagnetic"}, "notes_on_the_results": {"notes": ["The plasma frequency is 5.15 eV along a, 4.87 along c and 4.64 along b, with a root mean square of 4.89. On their own k-mesh, these sums have 0.26 states per eV and atom at the Fermi level.", "The resistivity times λ is 13.6 × 10⁻¹⁶ Ω m² along c, 14.4 along a and 17.5 along b, with a harmonic mean of 15.0."]}, "run_times": {"this_property": ["r²SCAN single point with band energies, 10 runs (16 atoms, 420 k-points, spin-polarised): from 43 s (bands at 110 k-points) to 3.1 min (bands at 249 k-points) on 16 vCPUs, summing to 14 min.", "BoltzTraP2, band interpolation and Boltzmann transport, 3 runs (16 atoms, 14 bands): from 13 s (110 irreducible k-points) to 16 s (746 irreducible k-points) on 4 vCPUs (AMD EPYC), summing to 42 s.", "Together these used 3.7 vCPU-hours."]}}